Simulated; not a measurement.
{"material": "amorphous SiO₂/largely crystalline HfO₂ with an oxide layer of 50% Al and 50% Hg", "family": "dipole layers between amorphous silica and largely crystalline hafnia", "design": {"dopant": "Hg", "codopant": "Al", "share": 50}, "added_cations_1e14_per_cm2": {"Al": 3.63, "Hg": 3.63}, "method": "Learned potentials made this structure. NEP89 quenched the two films, and PET-MAD relaxed them, and then, with every mass set to 25 u, melted the middle of the stack at 5000 K, held it at 3200 K for 4.5 ps, cooled it to 1400 K in 9 ps and then to 100 K, and relaxed it. r²SCAN at 500 eV (PAW, Γ point, dipole correction) then relaxed it for up to 12 steps, towards 0.12 eV/Å. Atoms tagged 0 stayed where the potentials put them, and those tagged 2 moved as one body. The undoped stacks' and crystalline oxides' values were calculated beforehand in the DFT code, with the same PAW files. A threshold shift is the vacuum step of a blank, which is the same stack with a layer of HfO₂, less this stack's.", "check_against_measurements": "This method missed its check: for six elements, differences between mean shifts were 0.32 V off, where 0.25 was allowed and predicting no change gives 0.44. That supports a large change's direction, and not its size. The other quantities are unchecked. Measured with Al alone, in other stacks: +40 mV for each 10¹⁴/cm² (Suarez-Segovia et al., IEEE Electron Device Letters), and +0.12 V for 0.56 nm of its oxide (Zheng et al., IEEE Transactions on Electron Devices, 2022). No measured shift was compared for Hg.", "limits": "There is no silicon channel, gate metal or fixed charge, and the layer was put at the interface by hand. The potentials have no explicit long-range electrostatics. PET-MAD's energies favour large dipoles more than r²SCAN's do, so it probably exaggerates differences between layers. The slab's free faces can set its gap. The melt's height is fixed by an assumed volume for each oxide, which the added thickness mostly repeats.", "note": "This is one small glass. Its step scatters from glass to glass by 0.6 to 1.2 V, depending on the layer, so only the mean of many is a prediction. A state's shares are as the DFT code divides it among the atoms, and another division would give other shares.", "zero_of_the_shifts": "The blank only adds HfO₂ to HfO₂, which should shift nothing, yet its vacuum step lies 0.26 ± 0.05 V from that of the stack with no layer, for an unknown cause. So the zero of these shifts is unsure by about that much, and those from the blank were mostly more negative than the measured ones.", "threshold_shift_of_all_cells_V": {"mean": -0.323, "standard_error": 0.075, "cells": 103, "mean_from_the_stack_with_no_layer": -0.052}, "left_out_of_the_mean_because": "the gap was under 0.2 eV", "r2SCAN": {"vacuum_step_hafnia_less_silica_eV": -2.836, "slab_gap_eV": 0.017, "highest_filled_state_shares": {"O": 0.96, "Si": 0.04, "Hf": 0.0, "Hg": 0.0, "Al": 0.0}, "lowest_empty_state_shares": {"O": 0.43, "Si": 0.02, "Hf": 0.02, "Hg": 0.53, "Al": 0.01}, "threshold_shift_V": 1.607, "largest_force_left_eV_per_angstrom": 0.099, "dopants": {"Al": {"effective_coordination_number": 4.18, "oxygen_bond_angstrom": 1.786, "share_of_its_oxygens_on_Si": 0.27, "share_of_its_oxygens_on_Hf": 0.67}, "Hg": {"effective_coordination_number": 2.41, "oxygen_bond_angstrom": 2.117, "share_of_its_oxygens_on_Si": 0.44, "share_of_its_oxygens_on_Hf": 0.44}}, "Si_O_Si_bridges": 44, "oxygens_on_one_Si": 8, "O_O_bonds": 0}, "structure_from_the_learned_potentials": {"cell_angstrom": [10.5, 10.5, 29.0], "elements": "O Si O O Si Si O O O O O Si O Si O Si O O Si O O O O Si Si O Si O Si O Si O O O Si Si O O Si O O O Si O Si O Si Si Si O O O Si Si O O O Si O O O O O O O Si O O O O O O O O O Hf Hf O O O O O O O O Hf O O O O O O O Hf O O O O O O Hf Hf O O O O Hf O Hf Hf O O O Hf Hf O O O O Hf O O O Hf O Hf O O O Hf Hf Hf O Hf O Hf O Hf Hf Hf Hf O O Hf O O Hg O O Al Hg Hg Al Al O Hg O Al O O O O", "tags": "100000110010011000101101101111001010101110010001001100001110001000001010212211122222122112221212211112211111122111121221112122222222221111221111111111111111111111", "positions_angstrom": [[8.447, 9.317, 9.67], [5.124, 1.172, 6.279], [5.323, 3.706, 8.617], [8.865, 1.651, 5.982], [7.66, 2.62, 6.501], [10.136, 1.412, 6.952], [7.783, 1.522, 12.857], [3.629, 0.46, 10.484], [8.237, 4.099, 6.248], [4.528, 6.225, 8.623], [7.995, 7.104, 11.314], [8.641, 9.618, 8.109], [7.549, 8.554, 5.257], [4.644, 1.365, 11.318], [1.609, 4.555, 12.386], [0.167, 6.698, 8.643], [8.772, 8.165, 7.407], [3.753, 8.69, 9.084], [2.851, 9.964, 9.473], [9.89, 0.076, 7.83], [7.058, 4.95, 12.616], [5.325, 0.611, 12.583], [0.75, 8.021, 7.847], [8.058, 6.191, 12.667], [1.026, 8.011, 11.003], [2.434, 0.303, 8.143], [7.465, 8.456, 10.631], [10.064, 0.384, 12.787], [1.952, 5.185, 10.853], [3.184, 4.525, 10.012], [5.025, 7.752, 8.667], [9.002, 6.321, 5.438], [6.956, 9.99, 14.305], [10.246, 2.674, 7.98], [0.135, 9.552, 13.542], [6.013, 2.256, 8.814], [2.15, 6.803, 11.05], [3.163, 4.462, 7.219], [9.386, 1.809, 13.122], [3.949, 2.698, 11.907], [5.935, 1.777, 10.343], [3.552, 1.296, 5.899], [1.809, 5.321, 6.917], [1.544, 9.891, 14.16], [9.44, 5.14, 6.467], [1.423, 5.681, 8.47], [2.34, 0.419, 6.533], [10.489, 4.403, 11.966], [8.935, 7.883, 5.798], [7.305, 10.165, 7.384], [1.616, 9.357, 10.321], [9.695, 2.35, 14.619], [4.047, 4.688, 8.611], [1.264, 8.144, 6.298], [5.156, 1.198, 7.917], [0.493, 4.634, 6.197], [6.156, 8.03, 9.78], [6.862, 0.191, 12.834], [0.34, 8.386, 12.399], [9.471, 5.82, 7.944], [0.996, 1.225, 6.127], [10.416, 8.448, 5.394], [9.559, 5.493, 12.729], [2.024, 6.709, 6.051], [6.22, 2.295, 5.789], [6.49, 9.203, 6.336], [7.465, 2.416, 8.105], [5.609, 8.139, 7.191], [10.364, 7.349, 10.069], [2.268, 9.375, 6.01], [9.871, 2.932, 12.061], [5.518, 10.246, 5.601], [4.446, 5.02, 23.693], [9.582, 9.042, 14.651], [6.93, 10.269, 21.925], [8.405, 3.27, 23.312], [9.494, 6.797, 19.604], [5.48, 8.524, 20.138], [8.24, 6.824, 17.958], [1.68, 3.266, 21.926], [4.448, 8.518, 23.69], [6.927, 3.27, 21.93], [9.653, 3.278, 21.725], [4.448, 1.519, 23.69], [0.273, 3.318, 18.031], [5.815, 5.02, 22.22], [4.406, 10.271, 21.733], [8.333, 5.051, 19.795], [5.991, 1.558, 16.674], [1.68, 6.766, 21.929], [2.006, 1.514, 23.74], [9.7, 1.522, 23.678], [2.771, 3.303, 18.064], [0.567, 5.017, 22.212], [0.362, 10.222, 18.249], [7.26, 8.521, 23.741], [2.005, 5.014, 23.742], [4.044, 9.928, 15.278], [2.873, 8.626, 19.328], [5.478, 1.403, 19.991], [1.427, 1.598, 18.2], [0.57, 8.515, 22.209], [4.402, 6.772, 21.734], [5.708, 3.701, 18.813], [7.766, 10.377, 18.263], [0.306, 1.583, 20.078], [6.871, 1.782, 18.426], [5.19, 9.685, 17.936], [6.918, 8.4, 18.386], [0.57, 1.516, 22.209], [7.261, 1.518, 23.74], [2.106, 0.915, 16.549], [6.981, 8.568, 16.326], [5.725, 10.242, 16.004], [4.019, 3.119, 19.598], [2.006, 8.518, 23.74], [0.569, 6.89, 18.346], [6.929, 6.769, 21.93], [1.683, 10.267, 21.924], [1.601, 4.991, 18.34], [8.316, 1.636, 19.95], [6.712, 4.995, 16.077], [9.699, 5.022, 23.686], [9.44, 3.318, 19.6], [9.7, 8.518, 23.681], [8.406, 6.768, 23.313], [4.4, 3.275, 21.735], [9.653, 6.77, 21.724], [7.258, 5.019, 23.743], [3.151, 3.265, 23.319], [8.407, 10.268, 23.31], [5.818, 1.519, 22.218], [9.656, 10.27, 21.724], [3.153, 10.266, 23.316], [0.293, 8.569, 20.127], [7.1, 5.073, 17.955], [1.279, 5.376, 16.274], [4.021, 6.88, 19.479], [3.152, 6.765, 23.319], [5.818, 8.52, 22.218], [4.231, 10.147, 19.614], [0.395, 4.969, 20.073], [3.097, 6.352, 17.756], [9.366, 10.326, 19.638], [5.737, 6.565, 18.562], [2.976, 1.234, 19.492], [0.266, 3.912, 15.267], [1.874, 8.508, 16.679], [3.442, 6.793, 14.851], [1.231, 8.595, 18.43], [5.422, 3.96, 12.336], [3.504, 2.902, 14.881], [2.354, 6.854, 16.181], [2.353, 9.931, 15.649], [0.384, 4.79, 10.428], [5.118, 5.885, 15.325], [7.194, 9.516, 11.809], [7.961, 8.533, 14.831], [8.136, 3.261, 17.941], [3.269, 5.038, 19.925], [7.717, 7.092, 13.943], [8.304, 8.5, 19.874]]}, "structure_after_r2SCAN": {"cell_angstrom": [10.5, 10.5, 29.0], "elements": "O Si O O Si Si O O O O O Si O Si O Si O O Si O O O O Si Si O Si O Si O Si O O O Si Si O O Si O O O Si O Si O Si Si Si O O O Si Si O O O Si O O O O O O O Si O O O O O O O O O Hf Hf O O O O O O O O Hf O O O O O O O Hf O O O O O O Hf Hf O O O O Hf O Hf Hf O O O Hf Hf O O O O Hf O O O Hf O Hf O O O Hf Hf Hf O Hf O Hf O Hf Hf Hf Hf O O Hf O O Hg O O Al Hg Hg Al Al O Hg O Al O O O O", "tags": "100000110010011000101101101111001010101110010001001100001110001000001010212211122222122112221212211112211111122111121221112122222222221111221111111111111111111111", "positions_angstrom": [[8.463, 9.259, 9.665], [5.124, 1.172, 6.279], [5.323, 3.706, 8.617], [8.865, 1.651, 5.982], [7.66, 2.62, 6.501], [10.136, 1.412, 6.952], [7.971, 1.268, 12.938], [3.64, 0.408, 10.525], [8.237, 4.099, 6.248], [4.528, 6.225, 8.623], [8.035, 6.919, 11.183], [8.641, 9.618, 8.109], [7.549, 8.554, 5.257], [4.728, 1.203, 11.361], [1.674, 4.45, 12.386], [0.167, 6.698, 8.643], [8.772, 8.165, 7.407], [3.753, 8.69, 9.084], [2.841, 9.949, 9.462], [9.89, 0.076, 7.83], [7.075, 4.793, 12.413], [5.502, 0.392, 12.537], [0.75, 8.021, 7.847], [8.109, 6.012, 12.534], [1.081, 7.938, 10.989], [2.434, 0.303, 8.143], [7.522, 8.325, 10.594], [10.384, 0.3, 13.006], [1.981, 5.102, 10.848], [3.236, 4.447, 10.039], [5.025, 7.752, 8.667], [9.002, 6.321, 5.438], [7.116, 9.728, 14.346], [10.246, 2.674, 7.98], [0.326, 9.351, 13.608], [6.013, 2.256, 8.814], [2.184, 6.718, 11.044], [3.163, 4.462, 7.219], [9.544, 1.66, 13.222], [3.975, 2.401, 12.245], [5.893, 1.818, 10.378], [3.552, 1.296, 5.899], [1.809, 5.321, 6.917], [1.806, 9.524, 14.2], [9.44, 5.14, 6.467], [1.423, 5.681, 8.47], [2.34, 0.419, 6.533], [10.567, 4.231, 11.945], [8.935, 7.883, 5.798], [7.305, 10.165, 7.384], [1.635, 9.313, 10.34], [9.759, 2.292, 14.699], [4.047, 4.688, 8.611], [1.264, 8.144, 6.298], [5.156, 1.198, 7.917], [0.493, 4.634, 6.197], [6.143, 8.02, 9.807], [7.026, -0.043, 12.885], [0.411, 8.268, 12.406], [9.471, 5.82, 7.944], [0.996, 1.225, 6.127], [10.416, 8.448, 5.394], [9.585, 5.301, 12.654], [2.024, 6.709, 6.051], [6.22, 2.295, 5.789], [6.49, 9.203, 6.336], [7.465, 2.416, 8.105], [5.609, 8.139, 7.191], [10.395, 7.291, 10.092], [2.268, 9.375, 6.01], [10.027, 2.732, 12.112], [5.518, 10.246, 5.601], [4.944, 4.566, 23.757], [9.78, 8.831, 14.707], [7.429, 9.815, 21.989], [8.904, 2.816, 23.376], [9.957, 6.359, 19.667], [5.978, 8.072, 20.193], [8.704, 6.404, 18.003], [2.179, 2.812, 21.99], [4.946, 8.064, 23.753], [7.426, 2.816, 21.993], [10.151, 2.824, 21.789], [4.947, 1.065, 23.754], [0.738, 2.91, 18.077], [6.314, 4.566, 22.284], [4.904, 9.817, 21.796], [8.802, 4.619, 19.855], [6.406, 1.11, 16.801], [2.179, 6.312, 21.992], [2.504, 1.06, 23.804], [10.199, 1.068, 23.742], [3.242, 2.848, 18.121], [1.065, 4.563, 22.275], [0.891, 9.781, 18.316], [7.758, 8.067, 23.804], [2.504, 4.56, 23.805], [4.271, 9.766, 15.33], [3.349, 8.166, 19.425], [5.955, 0.948, 20.056], [1.87, 1.208, 18.243], [1.068, 8.061, 22.273], [4.9, 6.318, 21.798], [6.192, 3.258, 18.887], [8.249, 9.927, 18.334], [0.812, 1.162, 20.104], [7.368, 1.332, 18.515], [5.585, 9.204, 18.002], [7.388, 7.967, 18.427], [1.069, 1.062, 22.272], [7.759, 1.064, 23.803], [2.238, 0.621, 16.376], [7.312, 8.2, 16.348], [5.997, 9.856, 16.114], [4.514, 2.656, 19.654], [2.504, 8.063, 23.804], [1.048, 6.44, 18.424], [7.428, 6.315, 21.994], [2.181, 9.813, 21.987], [2.101, 4.554, 18.425], [8.809, 1.188, 20.03], [7.223, 4.6, 16.12], [10.197, 4.568, 23.749], [9.915, 2.89, 19.672], [10.199, 8.064, 23.744], [8.905, 6.314, 23.377], [4.899, 2.821, 21.798], [10.152, 6.316, 21.788], [7.757, 4.565, 23.807], [3.65, 2.811, 23.382], [8.905, 9.814, 23.374], [6.316, 1.065, 22.282], [10.155, 9.816, 21.788], [3.651, 9.812, 23.38], [0.766, 8.134, 20.185], [7.576, 4.634, 18.01], [1.785, 4.943, 16.327], [4.522, 6.434, 19.562], [3.651, 6.311, 23.382], [6.317, 8.066, 22.282], [4.699, 9.689, 19.715], [0.882, 4.513, 20.136], [3.574, 5.938, 17.83], [9.857, 9.871, 19.702], [6.217, 6.112, 18.625], [3.469, 0.753, 19.438], [0.535, 3.664, 15.374], [2.306, 8.078, 16.752], [3.956, 6.479, 14.947], [1.715, 8.139, 18.551], [5.414, 3.822, 12.442], [3.019, 1.426, 14.256], [2.849, 6.422, 16.262], [2.601, 9.49, 15.722], [0.442, 4.636, 10.414], [5.641, 5.564, 15.422], [7.388, 9.292, 11.876], [8.168, 8.263, 14.797], [8.61, 2.816, 18.01], [3.756, 4.579, 19.968], [7.816, 6.897, 13.836], [8.779, 8.059, 19.93]]}, "run_times": ["melt and quench of 2 cells with the learned potential PET-MAD, 64 runs (162 atoms): 2,296 to 6,358 s each on 4 vCPUs (AMD EPYC, Intel Xeon).", "r²SCAN relaxation, 126 runs (162 atoms): 115 to 1,462 s each on 16 vCPUs (AMD EPYC, Intel Xeon).", "HSE06 single point, 4 runs (162 atoms): 617 to 666 s each on 16 vCPUs (AMD EPYC)."]}